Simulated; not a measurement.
{"formula": "Th2SbON", "space_group": "I-4m2", "property": "spin–orbit splittings at the band edges", "method": {"name": "r²SCAN with spin–orbit coupling", "program": "our DFT code", "known_error": "In our tests on 11 semiconductors with no atom heavier than tellurium, r²SCAN's split-off energies were typically 5% under the measured ones (in Carrier and Wei, arXiv:cond-mat/0403409), while its gaps are usually too narrow, and its spin splittings have had only one test against measurement (Sakano et al., arXiv:1205.3005)."}, "notes": ["The bands, and so the gap, were made self-consistent with spin–orbit coupling, with no atom moved.", "The remaining notes are on the crystal's structure and ground state.", "With spin–orbit coupling a gap in r²SCAN is usually too narrow, so it needn't be nearer the real one than the gap without."], "caution": "The crystal's structure or ground state is in some doubt; see the notes after the results.", "structure": {"cell": {"a": 4.051, "c": 12.916}, "sites": [["Th", "4e", 0, 0, 0.3449], ["Sb", "2a", 0, 0, 0], ["O", "2c", 0, 0.5, 0.25], ["N", "2d", 0, 0.5, 0.75]], "relaxed_in": "r²SCAN", "starting_structure": "a calculated one from the Alexandria database"}, "values": {"r²SCAN_gap_without_the_coupling_eV": 0.79, "r²SCAN_gap_with_the_coupling_eV": 0.54, "valence_top_at": "Γ", "conduction_bottom_at": "Γ", "valence_spin_splitting_meV": 0, "valence_spin_splitting_coefficient_α_eV_Å": "under 0.05", "conduction_spin_splitting_meV": 0, "conduction_spin_splitting_coefficient_α_eV_Å": "under 0.05"}, "ground_state": {"method": "r²SCAN", "program": "our DFT code", "energy_above_hull_meV_per_atom": 8, "magnetic_order": "none"}, "repeats": [{"of": "a study of the band edges with spin–orbit coupling", "report": ["VASP calculated the crystal again in r²SCAN with spin–orbit coupling, self-consistently and with no atom moved. VASP's levels were taken at the k-points of our DFT code's edges. The bands without the coupling are our DFT code's, and so is the finding of which levels have opposed spins.", "Band gap with the coupling: 0.53 eV, direct, at Γ.", "Without the coupling, neither edge is a threefold level that lies clear of the other bands, so no split-off energy is given.", "Spins at the valence edge: the band's two branches lie within 1 meV of each other. Near Γ they have no splitting that is linear in k, or one with a coefficient under 0.05 eV Å. The fit gives about 0.012, which is too small for this tool to resolve.", "Spins at the conduction edge: the band's two branches lie within 1 meV of each other. Near Γ they have no splitting that is linear in k, or one with a coefficient under 0.05 eV Å. The fit gives about 0.039, which is too small for this tool to resolve."]}], "notes_on_the_results": {"notes": ["Without the coupling, neither edge is a threefold level that lies clear of the other bands, so no split-off energy is given.", "Spins at the valence edge: the band's two branches lie within 1 meV of each other. Near Γ they have no splitting that is linear in k, or one with a coefficient under 0.05 eV Å. The fit gives about 0.018, which is too small to be resolved here.", "Spins at the conduction edge: the band's two branches lie within 1 meV of each other. Near Γ they have no splitting that is linear in k, or one with a coefficient under 0.05 eV Å. The fit gives about 0.031, which is too small to be resolved here.", "The remaining notes are on the crystal's structure and ground state.", "The crystal lies 8 meV per atom above another structure of this formula, one from our own calculations in space group Cmme.", "Without spin–orbit coupling, a narrow gap in r²SCAN of a compound of Sb, Te, Hg or Tl can be too wide as well as too narrow."]}, "run_times": {"this_property": ["Our DFT code, r²SCAN+SOC single point with band energies (5 atoms, 147 k-points, with a search for the band edges over many further k-points): 19 s on 16 vCPUs (Intel Xeon)."]}}